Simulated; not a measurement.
{"formula": "SiO2", "space_group": "P2_13", "property": "Bader charges", "method": {"name": "r²SCAN, with Bader's analysis of the density", "program": "our DFT code", "known_error": "In our tests on over 100 crystals, our DFT code's and VASP's mean charges of an element differed by 0.01 e in the median, and by about 0.3 e at most, in perchlorates, where our DFT code's match a calculation with all the electrons."}, "notes": ["A Bader charge is not an oxidation state: in a salt it's usually smaller, and in an alloy it also counts how the atoms share the space.", "Our own script averages the atoms' charges, and gives any maximum of the density on a bond between two like atoms of a non-metal or metalloid to those atoms.", "The remaining notes are on the crystal's structure and ground state.", "The gap in r²SCAN is typically 20 to 30% too narrow, by our tests."], "caution": "The crystal's structure or ground state is in some doubt; see the notes after the results.", "values": {"mean_charges_e": {"Si": 3.37, "O": -1.69}, "mean_basin_volumes_Å3": {"Si": 2.7, "O": 19.0}}, "structure": {"cell": {"a": 7.095}, "sites": [["Si", "4a", 0.0214, 0.0214, 0.0214], ["Si", "4a", 0.2823, 0.2823, 0.2823], ["O", "4a", 0.1517, 0.1517, 0.1517], ["O", "12b", 0.0412, 0.6393, 0.6627]], "relaxed_in": "r²SCAN", "starting_structure": "a calculated one from the Alexandria database"}, "ground_state": {"method": "r²SCAN", "program": "our DFT code", "energy_above_hull_meV_per_atom": 11, "magnetic_order": "none"}, "notes_on_the_results": {"notes": ["The basins leave out 9% of the cell, where the density is under 0.001 electrons per bohr³.", "The remaining notes are on the crystal's structure and ground state.", "The crystal lies 11 meV per atom above another structure of this formula, a measured one (COD 9005017) in space group P3_221."]}, "run_times": {"this_property": ["Our DFT code, r²SCAN single point with Bader charges (24 atoms, 108 k-points): 16 s on 4 vCPUs (AMD EPYC)."]}}